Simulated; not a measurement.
{"formula": "K6SrBr8", "space_group": "Fm-3m", "property": "orbital make-up of the electronic states", "method": {"name": "r²SCAN+rVV10, with Löwdin's projections of the states", "program": "our DFT code", "known_error": "In our tests on 61 crystals, our DFT code and VASP agreed within 0.05 eV on a centre and 1 point on a share nine times in ten, but another choice of orbitals often changes a share by 10 to 60% of itself, and typically moves a centre by 0.1 eV, or by 0.3 for an early metal's d and 0.7 for a metal's p."}, "notes": ["Our DFT code projects the states on free atoms' orbitals, made orthogonal by Löwdin's method, and our own script averages over energy, so counts and shares are approximate.", "A shell's centre is the mean energy of the middle 80% of its filled states, over all its element's atoms, and its marks are the means around their 10% and 90% points. Its count includes its share of the bonds, so a formally empty shell has one too.", "Energies are from the valence-band top, and states are counted down to −17 eV. A shell may have gaps between its marks, so its centre is a mean and needn't be a level. Weight in a distant band can pull a mark far out, and the centre too.", "The shares of the highest filled and the lowest empty state are means over any states that are degenerate with them. Those within 0.3 eV can differ, since a flatter band nearby can outweigh that state.", "The empty d shell of Sr is projected on for the shares, and not for the counts.", "The d shell of Sr is wide enough to take in part of the neighbours' states, so its weight in the filled states can be too high.", "These states are calculated without spin–orbit coupling, which would split Br 4p.", "The remaining notes are on the crystal's structure and ground state.", "The gap of a halide in r²SCAN+rVV10 is typically 25 to 35% too narrow, by our tests."], "caution": "Some of these results are doubtful; see the notes after them.", "structure": {"cell": {"a": 13.072}, "sites": [["K", "24d", 0, 0.25, 0.25], ["Sr", "4a", 0, 0, 0], ["Br", "8c", 0.25, 0.25, 0.25], ["Br", "24e", 0.2326, 0, 0]], "relaxed_in": "r²SCAN+rVV10", "starting_structure": "a calculated one from the Alexandria database"}, "values": {"filled_shells": {"K 3p": {"electrons_per_atom": 6.0, "centre_eV": -11.4, "lower_mark_eV": -11.5, "upper_mark_eV": -11.3}, "Br 4p": {"electrons_per_atom": 5.8, "centre_eV": -0.53, "lower_mark_eV": -1.0, "upper_mark_eV": -0.2}}, "shares_within_0.3_eV_of_the_valence_band_top_percent": {"Br 4p": 99, "the rest": 1}, "shares_within_0.3_eV_of_the_conduction_band_bottom_percent": {"Br 4p": 2, "the rest": 98}, "shares_of_the_highest_filled_state_percent": {"Br 4p": 99, "the rest": 1}, "shares_of_the_lowest_empty_state_percent": {"the rest": 100}}, "ground_state": {"method": "r²SCAN+rVV10", "program": "our DFT code", "energy_above_hull_meV_per_atom": 17, "magnetic_order": "none"}, "notes_on_the_results": {"notes": ["The highest energy at which K 3p holds most of the states is −11.14 eV, and the next band begins 9.75 eV above that.", "The rest of the states lies in shells that aren't named, such as most elements' outer s, or in no orbital, as between the atoms. At the conduction-band bottom it is so large that the named shells are a poor description. Most metals' empty p shells aren't projected on, so their neighbours' counts and shares take in part of that weight."]}, "run_times": {"this_property": ["Our DFT code, r²SCAN+rVV10 single point with density of states, 2 runs (15 atoms, 4×4×4 k-mesh, 8×8×8 k-mesh for the density of states): 14 to 23 s each on 16 vCPUs.", "Of these, the runs added for the analysis of the shells (methods run: r²SCAN+rVV10) used 3.7 vCPU-minutes.", "Of these, the runs added for the analysis of the band edges (methods run: r²SCAN+rVV10) used 6.1 vCPU-minutes.", "A calculation may also rest on runs that weren't added for it."]}}